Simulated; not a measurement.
{"material": "ZrOs on AlGaN₂(10-10)", "family": "contacts to nitride semiconductors", "design": {"semiconductor": "AlGaN2", "face": "(10-10)", "contact": "ZrOs"}, "name": "ZrOs on AlGaN₂(10-10)", "semiconductor": "AlGaN2", "semiconductor_face": "(10-10)", "contact": "ZrOs", "contact_structure": "relaxed from COD 1523503", "contact_space_group": "Pm-3m", "spin": "none, so any magnetic order is left out", "terminating_element": null, "segregated_element": null, "method": "Periodic cells of alternating semiconductor and contact, each with two interfaces and its own orientation of the contact, which takes the strain. The learned potential PET-MAD chose each cell's endings and arrangement. Our DFT code then relaxed all but the semiconductor's middle in r²SCAN (PAW, 480 eV). A barrier joins r²SCAN's Fermi level to the bulk's HSE06 band edges through the electrostatic potential in that middle, with spin–orbit coupling in the valence edge. It is the named face's, and the interface energy is the mean of that face's and the opposite one's. The interface energy is against the bulk semiconductor and the strained contact, whose strain energy is the learned potential's, at the chemical potentials given, which are in the middle of any range that is left free, and against the pure element for any added atoms. That with no reservoir has each cell at the potentials that favour it least, of those that the two crystals allow with the difference between the two mixed elements held as given. A relaxation has settled once its forces are under 0.12 eV/Å and the next step promises under 0.03 eV, or once they are under 0.35 eV/Å and two steps have gained under 0.03 eV.", "check_against_measurements": {"summary": "This method failed its comparison with measurements on such contacts. Against published electron barriers of 13 contacts on GaN and AlN, it was 1.16 eV off (root mean square), though studies of n-type and p-type layers differ by more than that among themselves. Within one study, the difference between two contacts was 1.00 eV off, which is worse than the 0.42 eV of predicting none. AlGaN₂, BN, most compounds and interface energies are unchecked. That comparison came before the search was made to favour stoichiometric faces, and a rerun of most of its cases was still worse than predicting none. The calculated gaps of GaN and AlN are 3.15 and 5.61 eV, against a measured 3.43 (Liu et al., MRS Proceedings) and 6.02 (Physical Review B 82, 075208, 2010). So these values are this method's, and aren't known to be a real contact's.", "properties": {}}, "notes": ["with one cell, the barrier is that of the arrangement found, and another search could give a different one", "this face is nonpolar, but the ordered crystal's two sides differ, so the barrier is one side's, and is rough, as the potential's slope in the semiconductor's middle is followed in a straight line to the face", "every interface is clean and at 0 K; the search lets the outer 3 to 4 Å of each crystal mix, which for a reactive metal can take up most or all of the contact, as that may be only 11 Å thick", "the search is short and can miss the lowest arrangement, and the barriers have no image lowering or band bending", "the k-mesh is shifted to leave out the zone's centre, so states at a band's very edge aren't sampled; a negative barrier means that the Fermi level lies in the band, and its size is rough", "VASP supplied the band edges' small steps from the k-mesh to the true extrema, and the spin–orbit shift", "the two mixed elements' chemical potentials differ as the energies of formation of AlN and GaN do, or as nearly as the contact allows", "in choosing the cells, any more or less N than a stoichiometric face has was priced at whichever end of the semiconductor's range of chemical potentials favours it least", "AlGaN₂ is an ordered crystal, which stands for the alloy with equal parts"], "electron_barrier_eV": 1.01, "hole_barrier_eV": 3.18, "hse06_band_gap_eV": 4.18, "interface_energy_J_per_m2": 0.88, "interface_energy_with_no_reservoir_J_per_m2": 1.68, "values_are": "means over the cells", "cells_without_a_result": 0, "barrier_standard_error_eV": 0.27, "barrier_standard_error_is": "from the 0.27 eV by which such a contact's cells usually scatter", "chemical_potentials_against_the_elements_eV": {"Al": -2.6, "Ga": -0.65, "N": -0.65, "Zr": -0.63, "Os": -0.63}, "cells": [{"contact_face": "(100)", "contact_strains_percent": [3.9, -3.9], "area_angstrom2": 64.1, "formula": "Al35Ga38N76Os24Zr31", "electron_barrier_eV": 1.01, "hole_barrier_eV": 3.18, "interface_energy_J_per_m2": 0.88, "rough_electron_barrier_at_the_opposite_face_eV": 2.05, "k_mesh": [4, 4, 1], "largest_force_eV_per_angstrom": 0.069, "relaxation_settled": true, "thickest_mixed_layer_angstrom": 1.1, "contact_atoms": 55, "contact_atoms_over_3.6_angstrom_from_the_semiconductors": 36, "structure_from_the_learned_potential": {"lattice_angstrom": [[6.291, 0.0, 0.0], [0.0, 10.195, 0.0], [1.567, 1.248, 41.054]], "species": ["Zr", "Zr", "Zr", "Zr", "Zr", "Zr", "Os", "Os", "Os", "Os", "Os", "Os", "Zr", "Zr", "Zr", "Zr", "Zr", "Zr", "N", "N", "Ga", "Ga", "N", "N", "Ga", "Ga", "Al", "Al", "N", "N", "Al", "Al", "N", "N", "N", "N", "Ga", "Ga", "N", "N", "Ga", "Ga", "Al", "Al", "N", "N", "Al", "Al", "N", "N", "N", "N", "N", "N", "Ga", "Ga", "Ga", "Ga", "Al", "N", "Al", "N", "Al", "N", "Al", "N", "Ga", "N", "Ga", "N", "Ga", "N", "Ga", "N", "Al", "N", "Al", "N", "Al", "N", "Al", "N", "Ga", "N", "Ga", "N", "Ga", "N", "Ga", "N", "Al", "N", "Al", "N", "Al", "N", "Al", "N", "Ga", "N", "Ga", "N", "Ga", "N", "Ga", "N", "Al", "N", "Al", "N", "Al", "N", "Al", "N", "Ga", "N", "Ga", "N", "Ga", "N", "Ga", "N", "Al", "N", "Al", "N", "Al", "N", "Al", "N", "Ga", "N", "Ga", "N", "Ga", "N", "Ga", "N", "Al", "Al", "Al", "Al", "N", "N", "N", "N", "N", "N", "Ga", "N", "N", "Ga", "Ga", "Ga", "Al", "Al", "Zr", "Al", "N", "N", "N", "N", "N", "N", "N", "N", "Ga", "Ga", "Zr", "Zr", "Zr", "Zr", "Zr", "Zr", "Os", "Os", "Os", "Os", "Os", "Os", "Zr", "Zr", "Zr", "Zr", "Zr", "Zr", "Os", "Os", "Os", "Os", "Os", "Os", "Zr", "Zr", "Zr", "Zr", "Zr", "Zr", "Os", "Os", "Os", "Os", "Os", "Os"], "cartesian_positions_angstrom": [[4.726, 8.235, -18.352], [1.581, 8.235, -18.352], [1.58, 1.492, -18.088], [4.725, 1.491, -18.088], [1.578, 4.788, -18.067], [4.724, 4.787, -18.067], [0.004, 9.949, -16.696], [3.149, 9.949, -16.697], [0.004, 6.534, -16.626], [3.149, 6.534, -16.626], [6.291, 3.142, -16.346], [3.146, 3.142, -16.346], [4.72, 8.261, -15.255], [1.575, 8.262, -15.255], [4.719, 1.25, -14.649], [1.574, 1.251, -14.649], [4.719, 4.985, -14.585], [1.574, 4.984, -14.585], [3.146, 0.876, -13.234], [0.001, 0.876, -13.234], [3.146, 7.374, -13.146], [0.0, 7.374, -13.146], [3.144, 5.303, -13.109], [-0.001, 5.303, -13.109], [0.0, 2.971, -13.112], [3.15, 2.97, -13.112], [0.0, 10.246, -11.488], [3.146, 10.246, -11.488], [6.29, 8.303, -11.418], [3.145, 8.303, -11.418], [3.146, 5.074, -11.236], [0.0, 5.074, -11.236], [-0.001, 3.207, -11.218], [3.145, 3.207, -11.218], [4.718, 0.546, -10.508], [1.572, 0.546, -10.508], [1.572, 7.677, -10.458], [4.718, 7.677, -10.458], [4.718, 5.709, -10.405], [1.573, 5.709, -10.404], [1.572, 2.493, -10.391], [4.717, 2.493, -10.391], [4.719, 10.194, -8.658], [1.573, 10.195, -8.658], [1.572, 8.308, -8.642], [4.718, 8.308, -8.642], [4.718, 5.103, -8.59], [1.573, 5.103, -8.59], [1.572, 3.203, -8.599], [4.718, 3.203, -8.599], [3.145, 0.576, -7.744], [-0.0, 0.576, -7.744], [-0.0, 5.681, -7.705], [3.145, 5.681, -7.705], [-0.0, 7.645, -7.723], [3.145, 7.645, -7.723], [-0.0, 2.54, -7.698], [3.145, 2.54, -7.698], [3.146, 0.008, -5.908], [3.145, 8.309, -5.912], [3.146, 5.106, -5.889], [3.145, 3.211, -5.896], [0.001, 0.008, -5.908], [-0.0, 8.309, -5.912], [0.001, 5.106, -5.889], [-0.0, 3.211, -5.896], [1.573, 7.647, -4.994], [1.573, 5.681, -4.994], [1.573, 2.55, -4.994], [1.573, 0.584, -4.994], [4.718, 7.647, -4.994], [4.718, 5.681, -4.994], [4.718, 2.55, -4.994], [4.718, 0.584, -4.994], [4.718, 0.012, -3.178], [4.718, 8.314, -3.178], [4.718, 5.109, -3.178], [4.718, 3.217, -3.178], [1.573, 0.012, -3.178], [1.573, 8.314, -3.178], [1.573, 5.109, -3.178], [1.573, 3.217, -3.178], [3.145, 7.647, -2.27], [3.145, 5.681, -2.27], [3.145, 2.55, -2.27], [3.145, 0.584, -2.27], [0.0, 7.647, -2.27], [0.0, 5.681, -2.27], [0.0, 2.55, -2.27], [0.0, 0.584, -2.27], [0.0, 0.012, -0.454], [0.0, 8.314, -0.454], [0.0, 5.109, -0.454], [0.0, 3.217, -0.454], [3.145, 0.012, -0.454], [3.145, 8.314, -0.454], [3.145, 5.109, -0.454], [3.145, 3.217, -0.454], [4.718, 7.647, 0.454], [4.718, 5.681, 0.454], [4.718, 2.55, 0.454], [4.718, 0.584, 0.454], [1.573, 7.647, 0.454], [1.573, 5.681, 0.454], [1.573, 2.55, 0.454], [1.573, 0.584, 0.454], [1.573, 0.012, 2.27], [1.573, 8.314, 2.27], [1.573, 5.109, 2.27], [1.573, 3.217, 2.27], [4.718, 0.012, 2.27], [4.718, 8.314, 2.27], [4.718, 5.109, 2.27], [4.718, 3.217, 2.27], [0.0, 7.647, 3.178], [0.0, 5.681, 3.178], [0.0, 2.55, 3.178], [0.0, 0.584, 3.178], [3.145, 7.647, 3.178], [3.145, 5.681, 3.178], [3.145, 2.55, 3.178], [3.145, 0.584, 3.178], [3.145, 0.012, 4.994], [3.145, 8.314, 4.994], [3.145, 5.109, 4.994], [3.145, 3.217, 4.994], [0.0, 0.012, 4.994], [0.0, 8.314, 4.994], [0.0, 5.109, 4.994], [0.0, 3.217, 4.994], [1.572, 7.647, 5.897], [1.572, 5.685, 5.918], [1.58, 2.563, 5.905], [1.587, 0.595, 5.877], [4.719, 7.647, 5.896], [4.718, 5.685, 5.918], [4.711, 2.563, 5.905], [4.703, 0.595, 5.877], [4.694, 10.201, 7.628], [1.599, 10.201, 7.628], [1.583, 5.117, 7.705], [4.708, 5.117, 7.705], [4.717, 8.311, 7.766], [1.574, 8.311, 7.766], [1.607, 3.229, 7.78], [4.684, 3.229, 7.78], [6.291, 0.675, 8.375], [3.146, 0.592, 8.613], [6.291, 2.64, 8.614], [3.145, 5.674, 8.636], [6.29, 5.652, 8.639], [3.146, 7.633, 8.669], [6.291, 7.634, 8.67], [3.146, 2.565, 8.772], [3.146, 10.192, 10.365], [6.289, 4.982, 10.39], [6.29, 0.306, 10.373], [3.144, 5.039, 10.392], [3.146, 8.297, 10.538], [0.001, 8.339, 10.547], [6.29, 3.022, 10.612], [3.145, 3.169, 10.702], [1.557, 5.625, 11.33], [4.73, 5.625, 11.33], [1.707, 0.506, 11.493], [4.582, 0.504, 11.494], [4.72, 7.692, 11.545], [1.573, 7.692, 11.544], [4.717, 2.691, 12.195], [1.576, 2.692, 12.194], [3.145, 9.908, 13.121], [0.005, 5.811, 13.153], [3.151, 5.801, 13.157], [0.001, 9.828, 13.196], [1.572, 7.788, 14.494], [4.712, 7.788, 14.494], [1.578, 4.335, 14.737], [4.721, 4.335, 14.737], [4.724, 1.058, 14.804], [1.574, 1.059, 14.803], [3.15, 2.704, 16.29], [0.005, 2.704, 16.292], [3.147, 6.097, 16.314], [0.002, 6.096, 16.316], [3.149, 9.479, 16.295], [0.004, 9.478, 16.31], [4.719, 4.388, 17.991], [4.719, 1.004, 17.972], [4.718, 7.776, 17.916], [1.574, 4.389, 17.991], [1.575, 1.004, 17.972], [1.574, 7.776, 17.916], [3.148, 2.698, 19.618], [3.148, 9.486, 19.541], [3.147, 6.08, 19.619], [0.003, 2.698, 19.619], [0.003, 9.486, 19.542], [0.002, 6.08, 19.62], [4.718, 4.393, 21.288], [4.72, 1.03, 21.194], [4.718, 7.738, 21.199], [1.572, 4.393, 21.288], [1.574, 1.03, 21.193], [1.573, 7.738, 21.199]]}, "structure_relaxed_in_r2scan": {"lattice_angstrom": [[6.291, 0.0, 0.0], [0.0, 10.195, 0.0], [1.573, 1.262, 41.06]], "species": ["Zr", "Zr", "Zr", "Zr", "Zr", "Zr", "Os", "Os", "Os", "Os", "Os", "Os", "Zr", "Zr", "Zr", "Zr", "Zr", "Zr", "N", "N", "Ga", "Ga", "N", "N", "Ga", "Ga", "Al", "Al", "N", "N", "Al", "Al", "N", "N", "N", "N", "Ga", "Ga", "N", "N", "Ga", "Ga", "Al", "Al", "N", "N", "Al", "Al", "N", "N", "N", "N", "N", "N", "Ga", "Ga", "Ga", "Ga", "Al", "N", "Al", "N", "Al", "N", "Al", "N", "Ga", "N", "Ga", "N", "Ga", "N", "Ga", "N", "Al", "N", "Al", "N", "Al", "N", "Al", "N", "Ga", "N", "Ga", "N", "Ga", "N", "Ga", "N", "Al", "N", "Al", "N", "Al", "N", "Al", "N", "Ga", "N", "Ga", "N", "Ga", "N", "Ga", "N", "Al", "N", "Al", "N", "Al", "N", "Al", "N", "Ga", "N", "Ga", "N", "Ga", "N", "Ga", "N", "Al", "N", "Al", "N", "Al", "N", "Al", "N", "Ga", "N", "Ga", "N", "Ga", "N", "Ga", "N", "Al", "Al", "Al", "Al", "N", "N", "N", "N", "N", "N", "Ga", "N", "N", "Ga", "Ga", "Ga", "Al", "Al", "Zr", "Al", "N", "N", "N", "N", "N", "N", "N", "N", "Ga", "Ga", "Zr", "Zr", "Zr", "Zr", "Zr", "Zr", "Os", "Os", "Os", "Os", "Os", "Os", "Zr", "Zr", "Zr", "Zr", "Zr", "Zr", "Os", "Os", "Os", "Os", "Os", "Os", "Zr", "Zr", "Zr", "Zr", "Zr", "Zr", "Os", "Os", "Os", "Os", "Os", "Os"], "cartesian_positions_angstrom": [[4.718, 8.165, -18.366], [1.573, 8.165, -18.359], [1.573, 1.43, -18.097], [4.718, 1.427, -18.114], [1.573, 4.723, -18.062], [4.718, 4.723, -18.076], [0.001, 9.873, -16.687], [3.145, 9.872, -16.687], [-0.001, 6.472, -16.637], [3.147, 6.472, -16.637], [6.292, 3.076, -16.354], [3.145, 3.076, -16.354], [4.718, 8.186, -15.3], [1.573, 8.182, -15.285], [4.718, 1.141, -14.729], [1.573, 1.193, -14.64], [4.718, 4.949, -14.612], [1.573, 4.973, -14.508], [3.139, 0.876, -13.22], [0.007, 0.876, -13.22], [3.156, 7.44, -13.124], [-0.01, 7.44, -13.124], [3.144, 5.407, -13.116], [0.002, 5.407, -13.116], [-0.197, 2.885, -13.108], [3.341, 2.885, -13.109], [0.0, 10.249, -11.479], [3.145, 10.249, -11.479], [6.291, 8.317, -11.381], [3.146, 8.317, -11.381], [3.144, 5.093, -11.263], [0.001, 5.093, -11.263], [-0.003, 3.229, -11.233], [3.148, 3.229, -11.233], [4.718, 0.566, -10.492], [1.573, 0.564, -10.495], [1.573, 7.681, -10.45], [4.718, 7.682, -10.448], [4.718, 5.718, -10.405], [1.573, 5.717, -10.406], [1.573, 2.512, -10.425], [4.718, 2.514, -10.387], [4.718, 10.203, -8.661], [1.573, 10.205, -8.664], [1.573, 8.317, -8.625], [4.718, 8.315, -8.623], [4.718, 5.115, -8.603], [1.573, 5.11, -8.606], [1.573, 3.211, -8.608], [4.718, 3.216, -8.589], [3.145, 0.585, -7.736], [0.0, 0.585, -7.736], [0.001, 5.688, -7.703], [3.144, 5.688, -7.703], [0.001, 7.651, -7.721], [3.144, 7.651, -7.721], [0.004, 2.546, -7.706], [3.141, 2.546, -7.706], [3.145, 0.01, -5.915], [3.145, 8.311, -5.9], [3.145, 5.107, -5.898], [3.145, 3.213, -5.89], [0.0, 0.01, -5.915], [0.0, 8.311, -5.9], [0.0, 5.107, -5.898], [0.001, 3.213, -5.89], [1.573, 7.647, -4.994], [1.573, 5.681, -4.994], [1.573, 2.55, -4.994], [1.573, 0.584, -4.994], [4.718, 7.647, -4.994], [4.718, 5.681, -4.994], [4.718, 2.55, -4.994], [4.718, 0.584, -4.994], [4.718, 0.012, -3.178], [4.718, 8.314, -3.178], [4.718, 5.109, -3.178], [4.718, 3.217, -3.178], [1.573, 0.012, -3.178], [1.573, 8.314, -3.178], [1.573, 5.109, -3.178], [1.573, 3.217, -3.178], [3.145, 7.647, -2.27], [3.145, 5.681, -2.27], [3.145, 2.55, -2.27], [3.145, 0.584, -2.27], [0.0, 7.647, -2.27], [0.0, 5.681, -2.27], [0.0, 2.55, -2.27], [0.0, 0.584, -2.27], [0.0, 0.012, -0.454], [0.0, 8.314, -0.454], [0.0, 5.109, -0.454], [0.0, 3.217, -0.454], [3.145, 0.012, -0.454], [3.145, 8.314, -0.454], [3.145, 5.109, -0.454], [3.145, 3.217, -0.454], [4.718, 7.647, 0.454], [4.718, 5.681, 0.454], [4.718, 2.55, 0.454], [4.718, 0.584, 0.454], [1.573, 7.647, 0.454], [1.573, 5.681, 0.454], [1.573, 2.55, 0.454], [1.573, 0.584, 0.454], [1.573, 0.012, 2.27], [1.573, 8.314, 2.27], [1.573, 5.109, 2.27], [1.573, 3.217, 2.27], [4.718, 0.012, 2.27], [4.718, 8.314, 2.27], [4.718, 5.109, 2.27], [4.718, 3.217, 2.27], [0.0, 7.647, 3.178], [0.0, 5.681, 3.178], [0.0, 2.55, 3.178], [0.0, 0.584, 3.178], [3.145, 7.647, 3.178], [3.145, 5.681, 3.178], [3.145, 2.55, 3.178], [3.145, 0.584, 3.178], [3.145, 0.012, 4.994], [3.145, 8.314, 4.994], [3.145, 5.109, 4.994], [3.145, 3.217, 4.994], [0.0, 0.012, 4.994], [0.0, 8.314, 4.994], [0.0, 5.109, 4.994], [0.0, 3.217, 4.994], [1.571, 7.652, 5.918], [1.573, 5.694, 5.903], [1.585, 2.558, 5.911], [1.59, 0.592, 5.871], [4.72, 7.652, 5.918], [4.718, 5.694, 5.903], [4.706, 2.558, 5.911], [4.701, 0.592, 5.871], [4.693, 10.202, 7.651], [1.598, 10.202, 7.651], [1.583, 5.131, 7.708], [4.708, 5.131, 7.708], [4.72, 8.307, 7.771], [1.571, 8.307, 7.771], [1.622, 3.244, 7.737], [4.669, 3.244, 7.737], [6.291, 0.676, 8.348], [3.146, 0.602, 8.621], [6.291, 2.667, 8.55], [3.146, 5.682, 8.63], [6.291, 5.661, 8.634], [3.146, 7.636, 8.701], [6.291, 7.667, 8.75], [3.145, 2.585, 8.803], [3.146, 10.205, 10.389], [6.291, 4.904, 10.376], [6.291, 0.618, 10.4], [3.146, 4.99, 10.388], [3.146, 8.303, 10.546], [0.0, 8.414, 10.58], [6.291, 2.936, 10.524], [3.146, 3.14, 10.676], [1.551, 5.618, 11.314], [4.74, 5.618, 11.314], [1.698, 0.465, 11.536], [4.593, 0.465, 11.536], [4.737, 7.688, 11.533], [1.554, 7.688, 11.533], [4.676, 2.599, 12.342], [1.614, 2.599, 12.342], [3.146, 9.845, 13.118], [0.001, 5.726, 13.121], [3.146, 5.739, 13.134], [0.0, 9.789, 13.115], [1.571, 7.739, 14.494], [4.72, 7.739, 14.494], [1.578, 4.327, 14.737], [4.714, 4.327, 14.737], [4.722, 0.96, 14.796], [1.57, 0.96, 14.796], [3.146, 2.656, 16.292], [0.001, 2.653, 16.285], [3.146, 6.046, 16.32], [0.001, 6.042, 16.314], [3.146, 9.421, 16.296], [0.001, 9.414, 16.297], [4.719, 4.342, 17.978], [4.719, 0.951, 17.967], [4.719, 7.722, 17.923], [1.573, 4.342, 17.978], [1.573, 0.951, 17.967], [1.573, 7.722, 17.923], [3.146, 2.653, 19.612], [3.146, 9.441, 19.535], [3.146, 6.021, 19.625], [0.001, 2.654, 19.606], [0.001, 9.44, 19.534], [0.001, 6.021, 19.62], [4.717, 4.348, 21.274], [4.717, 0.976, 21.195], [4.718, 7.692, 21.193], [1.575, 4.348, 21.274], [1.575, 0.976, 21.195], [1.575, 7.692, 21.193]]}}], "notes_on_the_results": {"notes": ["in cell 1 one or more of the contact's atoms have at least four N neighbours, as in their nitride, which the mixed layer's thickness can miss; the barrier is that of this reacted interface", "the search could add or remove atoms at the chemical potentials given, as if from a reservoir, and the interface energy includes what that gained; had the two crystals been their only source, with pure elements left over or the alloy's proportions shifted, the same cells would give 1.68 J/m², or less if those elements reacted in turn"]}, "run_times": ["structure search with the learned potential PET-MAD (204 atoms): 951 s on 16 vCPUs (AMD EPYC).", "r²SCAN relaxation in our DFT code (204 atoms): 653 s on 16 vCPUs (AMD EPYC).", "r²SCAN single point in our DFT code (204 atoms): 1,443 s on 16 vCPUs (AMD EPYC)."]}